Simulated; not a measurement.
{"formula": "La5Ni2Bi", "space_group": "I4/mcm", "property": "relaxed structure and formation energy", "method": {"name": "r²SCAN", "program": "dft", "known_error": "On magnetic metals in our tests, it missed measured formation enthalpies by 0.08 eV per atom and volumes by 2% on average. Its competing phases and elements may have used any of our builds. Put on one zero, their energies agreed within 0.13 meV per atom in nine of ten, but about one magnetic run in fifty ended in another state."}, "notes": ["A learned potential took the relaxation's first steps, and DFT finished it. No distortion of lower symmetry was looked for, except any that an order of spins or orbitals brings, so the crystal may be unstable against one.", "The values with spin–orbit coupling rest on a further run, with no atom moved and the spins started along c. All the others leave it out.", "The hull is built from a list of measured and predicted phases of these elements, in the same method. Most of those were relaxed by a learned potential and then loosely by DFT, which in a few left the potential's cell as it was.", "In our tests the cohesive energies of 22 transition metals missed by 0.4 eV per atom on average, and a compound carries its elements' errors in proportion.", "Without spin–orbit coupling, which lowers free atoms of Tl, Pb, Bi and Po, the cohesive energy is too high.", "The states at the Fermi level are averaged over about 0.1 eV.", "A label such as La1 counts that element's sites, in the structure's order.", "The formation energy is relative to double hcp La, ferromagnetic fcc Ni and rhombohedral Bi.", "Our list of phases has no other structure of this formula, so none was compared."], "caution": "Some of these results are doubtful; see the notes after them.", "values": {"formation_energy_eV_per_atom": -0.453, "energy_above_hull_meV_per_atom": 57, "cohesive_energy_eV_per_atom": 4.36, "band_gap_eV": 0.0, "states_at_fermi_level_per_eV_per_atom": 0.89, "unenhanced_sommerfeld_coefficient_mJ_per_K2_per_mol_of_atoms": 2.09, "density_g_per_cm3": 7.31, "volume_Å3_per_atom": 29.0, "magnetic_order": "ferromagnetic", "kind_of_order_is_decided_in_this_method": true, "net_moment_μB_per_formula_unit": 0.69, "formation_energy_with_spin_orbit_eV_per_atom": -0.446, "band_gap_with_spin_orbit_eV": 0.0, "states_at_fermi_level_with_spin_orbit_per_eV_per_atom": 0.89, "dimensions_of_bonding": 3, "is_polar": false, "nearest_neighbours_Å": {"La–Ni": 3.03, "La–Bi": 3.49}, "neighbours": {"La1": "4 Ni at 3.15 Å, 2 Bi at 3.49 Å and 8 La at 3.61 Å", "La2": "3 Ni at 3.03 Å, 2 Bi at 3.49 Å and 5 La at 3.52 to 3.95 Å", "Ni": "8 La (6 at 3.03 and 2 at 3.15 Å) and 1 Ni at 3.23 Å", "Bi": "10 La at 3.49 Å"}, "lowest_mixture_of_other_formulas": [{"formula": "La3NiBi", "space_group": "Pnma", "share_of_atoms": 0.625, "formation_energy_eV_per_atom": -0.689, "structure_is_by_analogy": true}, {"formula": "La7Ni3", "space_group": "P6_3mc", "share_of_atoms": 0.312, "formation_energy_eV_per_atom": -0.2, "structure_is_from": "the Materials Project"}, {"formula": "LaNi", "space_group": "Cmcm", "share_of_atoms": 0.062, "formation_energy_eV_per_atom": -0.264, "structure_is_from": "the Materials Project"}], "energy_above_that_mixture_meV_per_atom": 57}, "structure": {"cell": {"a": 8.149, "c": 13.975}, "sites": [["La", "4c", 0, 0, 0], ["La", "16l", 0.1527, 0.6527, 0.1337], ["Ni", "8h", 0.3599, 0.8599, 0], ["Bi", "4a", 0, 0, 0.25]], "relaxed_in": "r²SCAN", "before_relaxation": {"source": "a calculated one from the Alexandria database", "space_group": "I4/mcm", "cell": {"a": 8.15, "c": 13.96}, "sites": [["La", "4c", 0, 0, 0], ["La", "16l", 0.1544, 0.6544, 0.1347], ["Ni", "8h", 0.3683, 0.8683, 0], ["Bi", "4a", 0, 0, 0.25]]}}, "notes_on_the_results": {"notes": ["In a separate calculation of its elastic constants at 0 K, a strain lowered the structure's energy, so it came out mechanically unstable. These values are for it undistorted.", "DFT often gives a metal weak moments that the real one lacks, so this one's may not be real."]}, "run_times": {"relaxation_and_ground_state": ["The learned potential PET-OMat, first guess at the structure, which DFT may not use (16 atoms): 12 s on 4 vCPUs (AMD EPYC).", "r²SCAN single point, 7 runs (16 atoms): from 23 s (75 k-points, light settings) to 77 s (75 k-points, spin-polarised, light settings) on 4 vCPUs (Intel Xeon), summing to 7.0 min.", "r²SCAN single point, 4 runs (16 atoms, spin-polarised): from 33 s to 2.1 min (both of those: 75 k-points, light settings) on 16 vCPUs, summing to 4.6 min.", "r²SCAN relaxation (16 atoms, 5×5×5 k-mesh, spin-polarised, 6 steps): 37 s on 16 vCPUs (AMD EPYC).", "r²SCAN single point with band energies (16 atoms, 200 k-points, bands at 61 k-points, spin-polarised): 1.9 min on 16 vCPUs (Intel Xeon).", "r²SCAN single point with density of states (16 atoms, 75 k-points, 600-point k-mesh for the density of states, spin-polarised): 81 s on 16 vCPUs (Intel Xeon).", "r²SCAN+SOC single point with density of states (16 atoms, 75 k-points, 600-point k-mesh for the density of states): 5.2 min on 16 vCPUs (Intel Xeon).", "Together these used 4.1 vCPU-hours."]}}